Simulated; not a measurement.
{"formula": "Ca3Pd4Sn7", "space_group": "C2/m", "property": "relaxed structure and formation energy", "method": {"name": "r²SCAN", "program": "dft", "known_error": "On alloys and other crystals with few anions or none in our tests, it missed measured formation enthalpies by 0.05 eV per atom and volumes by 1.5% on average. Its competing phases and elements may have used any of our builds. Put on one zero, their energies agreed within 0.13 meV per atom in nine of ten, but about one magnetic run in fifty ended in another state."}, "notes": ["A learned potential took the relaxation's first steps, and DFT finished it. No distortion of lower symmetry was looked for, except any that an order of spins or orbitals brings, so the crystal may be unstable against one.", "The values with spin–orbit coupling rest on a further run, with no atom moved. All the others leave it out.", "The hull is built from a list of measured and predicted phases of these elements, in the same method. Most of those were relaxed by a learned potential and then loosely by DFT, which in a few left the potential's cell as it was.", "In our tests the cohesive energies of 22 transition metals missed by 0.4 eV per atom on average, and a compound carries its elements' errors in proportion.", "The states at the Fermi level are averaged over about 0.1 eV.", "A label such as Ca1 counts that element's sites, in the structure's order.", "The formation energy is relative to fcc Ca, fcc Pd (ferromagnetic in r²SCAN, unlike the real metal; the moments lower that metal by about 10 meV per Pd atom) and grey Sn.", "Our list of phases has no other structure of this formula, so none was compared.", "r²SCAN puts grey tin, the reference for Sn, about 0.1 eV per atom too far below white tin, the metal (against the real difference in Mehl et al., arXiv:2010.07168). So a metal's formation energy can be about 0.1 eV too high for each Sn atom, as our fit to measured intermetallics also finds, with a wide scatter. That changes its energy above the hull only where elemental Sn is a competing phase."], "values": {"formation_energy_eV_per_atom": -0.62, "energy_above_hull_meV_per_atom": 48, "cohesive_energy_eV_per_atom": 3.87, "band_gap_eV": 0.0, "states_at_fermi_level_per_eV_per_atom": 0.41, "unenhanced_sommerfeld_coefficient_mJ_per_K2_per_mol_of_atoms": 0.98, "density_g_per_cm3": 7.14, "volume_Å3_per_atom": 22.88, "magnetic_order": "none", "formation_energy_with_spin_orbit_eV_per_atom": -0.616, "band_gap_with_spin_orbit_eV": 0.0, "states_at_fermi_level_with_spin_orbit_per_eV_per_atom": 0.41, "dimensions_of_bonding": 3, "is_polar": false, "nearest_neighbours_Å": {"Pd–Sn": 2.67, "Ca–Pd": 3.23, "Ca–Sn": 3.25}, "neighbours": {"Ca1": "6 Pd (2 at 3.23 and 4 at 3.42 Å) and 10 Sn (4 at 3.56, 2 at 3.64 and 4 at 3.68 Å)", "Ca2": "10 Sn at 3.25 to 3.62 Å and 4 Pd (2 at 3.26 and 2 at 3.38 Å)", "Pd1": "6 Sn at 2.76 to 2.94 Å and 3 Ca (1 at 3.23 and 2 at 3.26 Å)", "Pd2": "5 Sn (2 at 2.67, 2 at 2.68 and 1 at 2.78 Å) and 4 Ca (2 at 3.38 and 2 at 3.42 Å)", "Sn1": "2 Pd at 2.94 Å (180° apart), 6 Sn (4 at 3.23 and 2 at 3.26 Å) and 4 Ca at 3.43 Å [cuboctahedron]", "Sn2": "3 Pd (2 at 2.68 and 1 at 2.78 Å), 5 Sn (3 at 3.26 and 2 at 3.28 Å) and 4 Ca (2 at 3.33, 1 at 3.36 and 1 at 3.64 Å)", "Sn3": "4 Pd (1 at 2.67, 1 at 2.76 and 2 at 2.79 Å), 1 Sn at 2.94 Å and 5 Ca (2 at 3.25, 1 at 3.62 and 2 at 3.68 Å) [2 more Sn at 3.60 Å]", "Sn4": "3 Pd (1 at 2.67 and 2 at 2.82 Å), 5 Sn (1 at 2.94, 2 at 3.23 and 2 at 3.28 Å) and 4 Ca (1 at 3.33, 2 at 3.56 and 1 at 3.61 Å)"}, "lowest_mixture_of_other_formulas": [{"formula": "Ca2Pd3Sn5", "space_group": "Cmc2_1", "share_of_atoms": 0.714, "formation_energy_eV_per_atom": -0.661, "structure_is_from": "Alexandria"}, {"formula": "CaPdSn2", "space_group": "Cmcm", "share_of_atoms": 0.286, "formation_energy_eV_per_atom": -0.685, "structure_is_from": "the Materials Project"}], "energy_above_that_mixture_meV_per_atom": 48}, "structure": {"cell": {"a": 16.943, "b": 4.502, "c": 10.153, "beta": 124.17}, "sites": [["Ca", "2a", 0, 0, 0], ["Ca", "4i", 0.3161, 0, 0.3125], ["Pd", "4i", 0.1247, 0, 0.8493], ["Pd", "4i", 0.3428, 0, 0.7209], ["Sn", "2c", 0, 0, 0.5], ["Sn", "4i", 0.1664, 0, 0.431], ["Sn", "4i", 0.3145, 0, 0.9542], ["Sn", "4i", 0.4963, 0, 0.2683]], "relaxed_in": "r²SCAN", "before_relaxation": {"source": "a calculated one from the Alexandria database", "space_group": "C2/m", "cell": {"a": 17.084, "b": 4.572, "c": 10.212, "beta": 124.89}, "sites": [["Ca", "2a", 0, 0, 0], ["Ca", "4i", 0.3144, 0, 0.3098], ["Pd", "4i", 0.1242, 0, 0.8488], ["Pd", "4i", 0.3423, 0, 0.7228], ["Sn", "2c", 0, 0, 0.5], ["Sn", "4i", 0.165, 0, 0.4283], ["Sn", "4i", 0.315, 0, 0.9561], ["Sn", "4i", 0.4989, 0, 0.2755]]}}, "notes_on_the_results": {"notes": ["No lower state came from starting with parallel or opposed spins."]}, "run_times": {"relaxation_and_ground_state": ["The learned potential PET-MAD, first guess at the structure, which DFT may not use (14 atoms): 12 s on 4 vCPUs (AMD EPYC).", "r²SCAN single point, 3 runs (14 atoms): from 16 s (120 k-points, light settings) to 30 s (36 k-points, spin-polarised) on 4 vCPUs, summing to 63 s.", "r²SCAN single point, 9 runs: from 7 s (14 atoms, 144 k-points, light settings) to 38 s (28 atoms, 72 k-points, spin-polarised, light settings) on 16 vCPUs, summing to 2.8 min.", "r²SCAN relaxation, 2 runs (14 atoms): 15 s (135 k-points, 7 steps) and 82 s (288 k-points, 6 steps) on 16 vCPUs.", "r²SCAN single point with band energies (14 atoms, 135 k-points, bands at 218 k-points): 45 s on 16 vCPUs (AMD EPYC).", "r²SCAN single point with density of states (14 atoms, 81 k-points, 648-point k-mesh for the density of states): 12 s on 16 vCPUs (AMD EPYC).", "r²SCAN+SOC single point with density of states (14 atoms, 81 k-points, 648-point k-mesh for the density of states): 85 s on 16 vCPUs (AMD EPYC).", "Together these used 1.9 vCPU-hours."]}}